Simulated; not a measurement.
{"formula": "Ca3PtAl3Sn2", "space_group": "P-62m", "property": "plasma frequency and Fermi velocity", "method": {"name": "r²SCAN", "program": "The DFT code and BoltzTraP2 26.3.1", "known_error": "In our tests on 28 metals, its plasma frequencies missed the measured ones by 13% in the median and were mostly too high, most of all in the magnets Fe and FeSn, at 1.7 and 2.6 times the measured."}, "notes": ["BoltzTraP2 interpolated the bands from 96 irreducible k-points. The sums over the Fermi surface are at 300 K, without spin–orbit coupling. The plasma frequency is Drude's, unscreened. All electrons are taken to have one mean free path λ, which isn't calculated. Correlations that make electrons heavier are left out."], "values": {"plasma_frequency_eV": 3.35, "rms_fermi_velocity_1e5_m_per_s": 5.82, "resistivity_times_mean_free_path_1e-16_ohm_m2": 27.5, "lowest_plasma_frequency_eV": 3.06, "highest_plasma_frequency_eV": 3.49, "resistivity_times_mean_free_path_along_best_axis_1e-16_ohm_m2": 26.1, "resistivity_times_mean_free_path_along_worst_axis_1e-16_ohm_m2": 30.9}, "structure": {"cell": {"a": 7.258, "c": 4.439}, "sites": [["Ca", "3f", 0.4104, 0, 0], ["Pt", "1a", 0, 0, 0], ["Al", "3g", 0.7805, 0, 0.5], ["Sn", "2d", "1/3", "2/3", 0.5]], "relaxed_in": "r²SCAN", "starting_structure": "a calculated one from the Alexandria database"}, "ground_state": {"method": "r²SCAN", "program": "dft", "energy_above_hull_meV_per_atom": 82, "magnetic_order": "none"}, "notes_on_the_results": {"notes": ["The plasma frequency is 3.49 eV in the ab plane and 3.06 along c, with a root mean square of 3.35. On their own k-mesh, these sums have 0.29 states per eV and atom at the Fermi level.", "The resistivity times λ is 26.1 × 10⁻¹⁶ Ω m² in the ab plane and 30.9 along c, with a harmonic mean of 27.5."]}, "run_times": {"this_property": ["r²SCAN single point with band energies, 2 runs (9 atoms, 324 k-points): 22 s (bands at 48 k-points) and 30 s (bands at 96 k-points) on 4 vCPUs (AMD EPYC).", "r²SCAN single point with band energies (9 atoms, 324 k-points, bands at 320 k-points): 14 s on 16 vCPUs (AMD EPYC).", "BoltzTraP2, band interpolation and Boltzmann transport, 2 runs (9 atoms, 4 bands): 4 s (48 irreducible k-points) and 6 s (96 irreducible k-points) on 4 vCPUs (AMD EPYC).", "Together these used 7.9 vCPU-minutes."]}}